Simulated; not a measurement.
{"formula": "PtO", "space_group": "P4_2/mmc", "property": "Seebeck coefficient against doping and temperature", "of": {"carriers": "electrons"}, "method": {"name": "Boltzmann equation at a constant relaxation time, on r²SCAN's bands with spin–orbit coupling", "program": "The DFT code and BoltzTraP2 26.3.1", "known_error": "In our tests on six undoped semimetals at 300 K, it had the wrong sign in four, and missed the measured coefficients by 9 to 177 μV/K. In later tests with the DFT code on ScAs and WSi₂, whose bands overlap by over 1 eV, it had the right signs, and missed their small coefficients by up to 7 μV/K. Our only test on a doped crystal whose bands overlap by over 0.1 eV in r²SCAN was Cu₃SbSe₄, which is really a semiconductor, and there it missed measured coefficients by up to 340 μV/K."}, "notes": ["BoltzTraP2 interpolated the bands from 452 k-points that symmetry leaves distinct, and misses further points near the edges by about 1 meV.", "Each mass is that of one parabolic band with as many electrons and the same conductivity or Seebeck coefficient. Those are of the electrons alone, and count the undoped crystal's own among them.", "The values without an axis are for grains of all orientations side by side.", "While one sign of carrier conducts, the coefficient depends on how the relaxation time changes with energy, and not on its length. The second set of values has scattering in proportion to the density of states, which in doped crystals missed measurements by more, nearly always falling short, and sometimes had the wrong sign. Among undoped semimetals it had the measured sign in CoSi, NbP, NbAs, TaAs and ScAs, but on r²SCAN's bands not in Fe₂VAl.", "Doping only moves the Fermi level in the static crystal's bands, which is crude at 10²¹ per cm³. Phonon drag and polarons are left out, and whether the crystal can be so doped or so heated isn't calculated."], "caution": "Some of these results are doubtful; see the notes after them.", "structure": {"cell": {"a": 3.125, "c": 5.276}, "sites": [["Pt", "2c", 0, 0.5, 0], ["O", "2e", 0, 0, 0.25]], "relaxed_in": "r²SCAN", "starting_structure": "a calculated one from the Materials Project"}, "values": {"net_doping_per_cm3": [1e+18, 1e+19, 1e+20, 1e+21], "seebeck_coefficient_microvolt_per_K": {"300 K": [19, 16, -16, -56], "600 K": [49, 47, 25, -94], "900 K": [54, 52, 37, -85]}, "seebeck_coefficient_with_scattering_by_density_of_states_microvolt_per_K": {"300 K": [2, 1, -10, -34], "600 K": [16, 15, 4, -53], "900 K": [17, 17, 9, -48]}, "seebeck_coefficient_by_axis_microvolt_per_K": {"a": {"300 K": [45, 42, 9, -47], "600 K": [96, 94, 75, -77], "900 K": [109, 107, 95, -46]}, "c": {"300 K": [-69, -71, -85, -67], "600 K": [-123, -124, -130, -120], "900 K": [-162, -162, -164, -150]}}, "conductivity_over_relaxation_time_1e18_per_ohm_m_s": {"300 K": [8.1, 8.1, 8.3, 21], "600 K": [15, 15, 15, 23], "900 K": [25, 25, 25, 30]}, "conductivity_over_relaxation_time_by_axis_1e18_per_ohm_m_s": {"a": {"300 K": [9.3, 9.3, 9.1, 18], "600 K": [18, 18, 17, 21], "900 K": [30, 30, 29, 28]}, "c": {"300 K": [5.5, 5.6, 6.6, 26], "600 K": [9.7, 9.8, 11, 29], "900 K": [15, 16, 17, 33]}}, "undoped_seebeck_coefficient_microvolt_per_K": {"300 K": 19, "600 K": 49, "900 K": 54}, "undoped_seebeck_coefficient_with_scattering_by_density_of_states_microvolt_per_K": {"300 K": 2, "600 K": 16, "900 K": 17}, "undoped_seebeck_coefficient_by_axis_microvolt_per_K": {"a": {"300 K": 46, "600 K": 96, "900 K": 109}, "c": {"300 K": -69, "600 K": -123, "900 K": -162}}, "undoped_conductivity_over_relaxation_time_1e18_per_ohm_m_s": {"300 K": 8.1, "600 K": 15, "900 K": 25}, "undoped_conductivity_over_relaxation_time_by_axis_1e18_per_ohm_m_s": {"a": {"300 K": 9.3, "600 K": 18, "900 K": 30}, "c": {"300 K": 5.5, "600 K": 9.7, "900 K": 15}}, "undoped_carriers_of_each_sign_per_cm3": {"300 K": 1.2e+20, "600 K": 2.6e+20, "900 K": 4.6e+20}, "fermi_level_above_the_conduction_band_bottom_eV": {"300 K": [0.03, 0.03, 0.05, 0.17], "600 K": [0.04, 0.04, 0.05, 0.16], "900 K": [0.04, 0.04, 0.05, 0.15]}, "conductivity_mass_in_electron_masses": {"300 K": [0.87, 0.88, 0.93, 1.4], "600 K": [1.2, 1.2, 1.2, 1.3], "900 K": [1.2, 1.2, 1.2, 1.3]}, "seebeck_mass_in_electron_masses": {"300 K": [1.6, 1.6, 1.6, 1.9], "600 K": [1.8, 1.9, 1.9, 2.3], "900 K": [2.2, 2.2, 2.2, 2.4]}, "highest_power_factor_over_relaxation_time_1e10_W_per_m_K2_s": {"300 K": 6.4, "600 K": 21, "900 K": 21}, "doping_at_that_power_factor_per_cm3": {"300 K": 1e+21, "600 K": 1e+21, "900 K": 1e+21}, "seebeck_coefficient_at_that_power_factor_microvolt_per_K": {"300 K": -56, "600 K": -94, "900 K": -85}, "overlap_of_these_bands_eV": 0.11}, "ground_state": {"method": "r²SCAN", "program": "dft", "energy_above_hull_meV_per_atom": 106, "magnetic_order": "none"}, "notes_on_the_results": {"notes": ["The undoped crystal's own electrons and holes change the coefficient by 10 μV/K or more up to 10²⁰ per cm³ at 300 K, up to 10²¹ at 600 K and up to 10²¹ at 900 K, and the second set's often at heavier doping and lower temperature too. Those values, of which some even have their sign reversed, hang on the overlap, and on giving electrons and holes the same relaxation time. r²SCAN can close a real gap.", "The bands have an overlap of 0.11 eV, against an overlap of 0.17 eV without spin–orbit coupling. A narrow gap or an overlap can change much with the method, and these results with it.", "Within 0.3 eV of their bottom, the conduction bands have minima at a point near k = (0.44, 0.44, 0) (4 valleys) and at a point near k = (0.33, 0, 0.5) (4 valleys, 0.19 eV higher). Here k is in the reciprocal axes of the conventional cell. Valleys with a barrier of under 15 meV between them count as one.", "If the real crystal has a gap, even HSE06 may leave it too narrow or closed, since the structure was relaxed without one, which can move the bonds that set it.", "The undoped values hang on the overlap, and the coefficient above all on the assumption that electrons and holes have the same relaxation time.", "The highest power factor is sought among the dopings of 10¹⁷ to 10²¹ per cm³ that give the coefficient the carriers' own sign, and leave the Fermi level within 0.5 eV of the overlap. At 300, 600 and 900 K it is still rising at one of those limits. At 300, 600 and 900 K its coefficient is under 100 μV/K in size, so the carriers' own conduction of heat would leave a poor thermoelectric.", "The remaining notes are on the crystal's structure and ground state.", "The ground state's bands, in r²SCAN, touch or overlap only slightly, and that functional can close a real gap.", "Spin–orbit coupling takes the ground state's density of states at the Fermi level from 0.12 to 0.10 per eV per atom."]}, "run_times": {"this_property": ["r²SCAN+SOC single point with band energies, 3 runs (4 atoms, 968 k-points): from 7 s (bands at 84 k-points) to 10 s (bands at 214 k-points) on 16 vCPUs (AMD EPYC), summing to 25 s.", "BoltzTraP2, band interpolation and Boltzmann transport (4 atoms, 4 bands, 452 irreducible k-points): 7 s on 4 vCPUs (Intel Xeon).", "BoltzTraP2, band interpolation and search for valleys (4 atoms, 4 bands, 452 irreducible k-points): 5 s on 4 vCPUs (Intel Xeon).", "Together these used 7.5 vCPU-minutes."]}}